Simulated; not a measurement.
{"formula": "ZrRhIrGa", "space_group": "I-4m2", "property": "electric field gradients and quadrupole couplings", "method": {"name": "r²SCAN", "program": "dft", "known_error": "These runs use's own PAW data, which differ from the ground state's."}, "notes": ["The gradients are for atoms at rest. Vzz is the tensor's principal value of largest size. A coupling is the size of eQVzz/h, for the isotope's tabulated quadrupole moment Q (Stone, IAEA, INDC(NDS)-0833, 2021).", "Spin–orbit coupling is left out, which can move the gradients at and beside Ir. In our tests it moved some heavy elements' by next to nothing, and Bi's in Bi₂Se₃ by over half."], "caution": "Some of these results are doubtful; see the notes after them.", "values": {"sites": {"Zr": {"Vzz_1e21_V_per_m2": -1.13, "asymmetry": 0.0, "isotope": "91Zr", "quadrupole_coupling_size_MHz": 4.83, "highest_NQR_line_MHz": 1.45}, "Rh": {"Vzz_1e21_V_per_m2": 2.64, "asymmetry": 0.0}, "Ir": {"Vzz_1e21_V_per_m2": 9.21, "asymmetry": 0.0, "Vzz_axis": "along c", "isotope": "191Ir", "quadrupole_coupling_size_MHz": 182, "highest_NQR_line_MHz": 90.8}, "Ga": {"Vzz_1e21_V_per_m2": 0.84, "asymmetry": 0.0, "isotope": "69Ga", "quadrupole_coupling_size_MHz": 3.48, "highest_NQR_line_MHz": 1.74}}}, "structure": {"cell": {"a": 4.218, "c": 7.045}, "sites": [["Zr", "2a", 0, 0, 0], ["Rh", "2c", 0, 0.5, 0.25], ["Ir", "2d", 0, 0.5, 0.75], ["Ga", "2b", 0, 0, 0.5]], "relaxed_in": "r²SCAN", "starting_structure": "a calculated one from the Alexandria database"}, "ground_state": {"method": "r²SCAN", "program": "dft", "energy_above_hull_meV_per_atom": 0, "magnetic_order": "none"}, "notes_on_the_results": {"notes": ["By Löwdin's projections in the DFT code, Ir's d orbitals hold 8.05 electrons, and dxy + dx²−y² − (dxz + dyz)/2 − dz² is −0.05, with z along the axis of Vzz. These counts move charge from anions to cations, so they compare only between sites with like neighbours, and to about 0.03 electron. A positive imbalance makes Vzz more positive, but uneven p orbitals, which aren't counted, often outweigh it.", "The gradient at Ir is less sure than the known error says.", "At Zr, Rh and Ga, a coarser mesh of k-points may change the gradient by up to a quarter, or by 0.04 × 10²¹ V/m² where it is small.", "The remaining notes are on the crystal's structure and ground state.", "The crystal's relaxation began in space group F-43m with 4 atoms in the primitive cell, and didn't keep that symmetry."]}, "run_times": {"this_property": ["r²SCAN single point with electric field gradients (8 atoms, 3,150 k-points): 95 s on 4 vCPUs (Intel Xeon).", "r²SCAN single point with electric field gradients on a coarser k-mesh as a check (8 atoms, 1,452 k-points): 38 s on 4 vCPUs (Intel Xeon).", "r²SCAN single point (8 atoms, 1,728 k-points): 1.8 min on 4 vCPUs (Intel Xeon).", "Together these used 16 vCPU-minutes."]}}